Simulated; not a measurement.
{"formula": "CeHf3O8", "space_group": "P1", "property": "point defect", "of": {"defect": "Nb on Ce's site"}, "method": {"name": "r²SCAN supercell at one k-point, searched from several starting structures in PBEsol, corrected for its size, and set against HSE06's band edges", "program": "VASP 6.6.1, with our DFT code for the band edges and the permittivity, and pydefect 0.10.1 for the correction", "known_error": "Twenty donors' levels were 0.15 eV from measured ones on average, but the seven deeper than 0.1 eV were 0.4 off and the worst 1.4; formation energies were 0.5 eV off for Schottky and Frenkel pairs, nearly all in halides, and a like calculation of neutral oxygen vacancies was 0.8 eV off."}, "notes": ["Charges from +1 to −1 were calculated, in a supercell of 96 atoms whose images lie 10.6 Å apart. There, at one mean-value k-point, away from Γ, VASP relaxed eight defect structures with PBEsol, and then, with r²SCAN, the best at each charge that the defect held. A relaxation stops, often at its first step in the second functional, once it is predicted to gain under 4 meV more in the first or 8 meV in the second, and that gain is counted. One that runs out of steps may have up to 50 meV left. The size correction (after Kumagai and Oba) uses a static permittivity of 25 to 32 by axis.", "The band edges are HSE06's, by our DFT code, 3.7 eV apart. Aligned by the mean electrostatic potential, HSE06's valence-band top lies 0.66 eV below r²SCAN's, and its conduction-band bottom 0.85 eV above r²SCAN's, whose gap is 2.15 eV with the supercell's settings. These values leave out spin–orbit coupling, which narrows the ground state's gap by 0.12 eV. Unless it is said below, a deep level stays put while those edges move, so its depth changes by that edge's shift.", "The remaining notes are on the crystal's structure and ground state.", "The gap in r²SCAN is typically 20 to 30% too narrow, by our tests.", "With spin–orbit coupling a gap in r²SCAN is usually too narrow, so it needn't be nearer the real one than the gap without."], "caution": "Some of these results are doubtful; see the notes after them.", "structure": {"cell": {"a": 5.154, "b": 5.175, "c": 5.311, "alpha": 91.42, "beta": 90.39, "gamma": 91.58}, "sites": [["Ce", "1a", 0, 0, 0], ["Hf", "1a", 0.0246, 0.5139, 0.4563], ["Hf", "1a", 0.4815, 0.5132, 0.9538], ["Hf", "1a", 0.4838, 0.0194, 0.513], ["O", "1a", 0.2192, 0.2694, 0.705], ["O", "1a", 0.244, 0.7559, 0.74], ["O", "1a", 0.2951, 0.7592, 0.2535], ["O", "1a", 0.2996, 0.2706, 0.2233], ["O", "1a", 0.6626, 0.1782, 0.8456], ["O", "1a", 0.7218, 0.6904, 0.6495], ["O", "1a", 0.8116, 0.6293, 0.1434], ["O", "1a", 0.8166, 0.1615, 0.365]], "relaxed_in": "r²SCAN", "starting_structure": "an ordered model of a disordered alloy, made by putting other elements into a structure from the Materials Project or the Crystallography Open Database and relaxing it with the learned potential PET-OMat"}, "values": {"stable_charges": null, "transition_levels": null}, "ground_state": {"method": "r²SCAN", "program": "our DFT code", "energy_above_hull_meV_per_atom": 56, "magnetic_order": "none"}, "notes_on_the_results": {"notes": ["The defect's levels aren't settled, since at a charge of −1 a run didn't finish or didn't settle.", "The study goes on without counting those runs of the defect, so none of the numbers below is settled. That leaves no calculated state at a charge of −1, though one there may be stable. It may lie far lower, so any formation energy below may be far too high, and any charge beyond those that were calculated is a guess. As the Fermi level rises through the gap, the defect's charge goes from +1 to 0. (+1/0) lies 2.86 eV above the valence-band top and 0.80 eV below the conduction-band bottom: its electron traps itself on a single Ce (one with 8 O neighbours). That comes from the closed shell's own orbital, counted from the band edge, which avoids the self-interaction that spreads such a carrier. This level moves with that edge, so HSE06's shift is no part of its depth.", "At a charge of +1, it has 7 O at 1.94 to 2.33 Å, where Ce had 7 O at 2.16 to 2.42 Å. At a charge of 0 the defect has the trapped electron. 97% of its orbital is on one Ce. The Ce's 8 bonds to O, of 2.17 to 2.84 Å, lengthen by between 0.02 and 0.08 Å.", "Formation energy, not settled: −0.20 eV with the Fermi level in mid-gap (−2.03 eV at the valence-band top and 0.82 eV at the conduction-band bottom), under the conditions of growth that favour the defect most, with chemical potentials, counted from the elements at 0 K, of −5.39 eV for Nb and −7.38 eV for Ce, in equilibrium with solid HfO₂ from the Materials Project and solid CeNbO₄ from the Materials Project. Where the energy is below zero, the defect would form until it had moved the Fermi level. These energies put the crystal 56 meV per atom above its competing phases of other formulas, so it is taken as level with them, which narrows the chemical potentials' range or fixes them.", "At a charge of 0 the defect can capture a hole from the valence-band top, which frees 2.86 eV. Its luminescence isn't settled, since its levels aren't, so these numbers are only for information. The atoms then move, by 1.2 amu^½ Å in mass-weighted distance, and give 0.59 eV to phonons, so the emission peaks at 2.27 eV. Of that relaxation, 0.26 eV is the correction for the cell's size, mostly for the ions' polarisation beyond it. The motion and its forces are only those within the cell. By the forces that set off that motion, the phonons' mean energy is 68 meV, and so the Huang–Rhys factor is 8.6. That makes the band 0.47 eV wide at half its height in the cold, and 0.51 eV at 300 K. The two states' parabolas cross 2.2 eV up, which is the classical barrier to capture without light. Any error in HSE06's gap passes into these energies.", "At a charge of −1 at least one starting structure didn't settle, or rearranged the whole cell, and is left out. Where Nb has a partly filled d or f shell, its levels are less sure, since r²SCAN misplaces such a shell. Much of the conduction-band bottom lies on Ce, whose 4f levels r²SCAN misplaces, so the defect's levels are less sure than usual.", "Places off the site weren't searched at a charge of +1, and so small an ion may lie lower at one. Only the nearest neighbours are listed, so longer bonds may be left out."]}, "run_times": {"this_property": ["Our DFT code, r²SCAN single point (12 atoms, 72 k-points): 21 s on 4 vCPUs (AMD EPYC).", "Our DFT code, HSE06 single point with band energies (12 atoms, 72 k-points, bands at 3 k-points): 1.7 min on 16 vCPUs (AMD EPYC).", "Our DFT code, r²SCAN single point with band energies (12 atoms, 128 k-points, bands at 4 k-points): 43 s on 4 vCPUs (AMD EPYC).", "Our DFT code, r²SCAN DFPT Γ-point phonons, permittivity and Born charges with their ground state (12 atoms, 108 k-points, 144-point k-mesh for the field's response in a reduced basis): 17 min on 16 vCPUs (AMD EPYC).", "pydefect, finite-size charge corrections, 11 runs: 2 to 3 s each on 4 vCPUs, summing to 28 s.", "Its runs, timed or not, include those on the perfect crystal, and any on an element, but not those behind its hull of competing phases."]}}